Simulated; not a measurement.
{"formula": "LiCa2NS", "space_group": "P4/mmm", "property": "band gap", "method": {"name": "HSE06, without phonons or spin–orbit coupling, but for the values that name the coupling", "program": "dft", "known_error": "In our tests on 150 semiconductors to which it gave 1 to 4 eV, HSE06 missed the measured gap by 0.3 eV on average, and was up to about 1 eV too narrow in ionic ones."}, "values": {"band_gap_eV": 2.09, "gap_type": "direct", "valence_top_at": "Γ", "conduction_bottom_at": "Γ", "least_direct_gap_eV": 2.09, "band_gap_with_spin_orbit_eV": 2.09}, "structure": {"cell": {"a": 4.745, "c": 3.895}, "sites": [["Li", "1a", 0, 0, 0], ["Ca", "2e", 0, 0.5, 0.5], ["N", "1b", 0, 0, 0.5], ["S", "1c", 0.5, 0.5, 0]], "relaxed_in": "r²SCAN", "starting_structure": "a calculated one from the Alexandria database"}, "ground_state": {"method": "r²SCAN", "program": "dft", "energy_above_hull_meV_per_atom": 35, "band_gap_eV": 1.38, "magnetic_order": "none"}, "notes_on_the_results": {"notes": ["Spin–orbit coupling doesn't change the gap in r²SCAN on this structure, and so is taken not to change HSE06's."]}, "run_times": {"this_property": ["HSE06 single point with band energies (5 atoms, 224 k-points, bands at 4 k-points): 10 s on 16 vCPUs (Intel Xeon).", "r²SCAN+SOC single point with band energies (5 atoms, 96 k-points, with a search for the band edges over many further k-points): 5 s on 16 vCPUs (Intel Xeon).", "Together these used 4.0 vCPU-minutes.", "Of these, the runs added for a study of the band edges with spin–orbit coupling (methods run: r²SCAN+SOC) used 80 vCPU-seconds.", "A calculation may also rest on runs that weren't added for it."]}}